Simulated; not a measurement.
{"formula": "CdP2", "space_group": "P2_1/c", "property": "band gap under pressure", "method": {"name": "r²SCAN, from cells of slightly less and more volume with the shape and atoms relaxed, at 0 K", "program": "dft", "known_error": "In our tests of r²SCAN on nine mostly stiff crystals without moments, the gap's dE/d ln V was on average 1.0 eV from the measured one and its dE/dP 7 meV per GPa, though a soft crystal's error per GPa can be many times that."}, "structure": {"cell": {"a": 9.502, "b": 7.631, "c": 7.954, "beta": 102.09}, "sites": [["Cd", "4e", 0.0749, 0.244, 0.3922], ["Cd", "4e", 0.3971, 0.5945, 0.2268], ["P", "4e", 0.0956, 0.7427, 0.8998], ["P", "4e", 0.2342, 0.5245, 0.4498], ["P", "4e", 0.244, 0.5213, 0.9183], ["P", "4e", 0.3635, 0.5672, 0.712]], "relaxed_in": "r²SCAN", "starting_structure": "a guess, made by putting other elements into another crystal's structure, and relaxing or resizing it with learned potentials"}, "values": {"gap_slope_with_pressure_meV_per_GPa": 22.8, "gap_slope_with_log_volume_eV": -1.35, "least_direct_gap_slope_with_log_volume_eV": -1.35, "hydrostatic_bulk_modulus_GPa": 59.3}, "ground_state": {"method": "r²SCAN", "program": "dft", "energy_above_hull_meV_per_atom": 10, "band_gap_eV": 0.73, "magnetic_order": "none"}, "notes_on_the_results": {"notes": ["With 2% less and more volume (steps of 0.02 in ln V), and the shape and atoms relaxed, the pressure changes by +1.24 and −1.13 GPa, which is a bulk modulus of 59.3 GPa. Each 1% of volume changes a by 0.21%, b by 0.42% and c by 0.38%, and the angles too.", "The r²SCAN gap changes by +27 meV when squeezed and by −27 meV when stretched, so dE/d ln V is −1.35 eV and dE/dP is 22.8 meV per GPa.", "The gap stays direct, so the least direct gap has nearly the same slope.", "The remaining notes are on the crystal's structure and ground state.", "The crystal lies 10 meV per atom above another structure of this formula, one from the Materials Project in space group P4_12_12.", "At its size, the gap in r²SCAN is typically 20 to 40% too narrow, by our tests, and can be under half the real one."]}, "run_times": {"this_property": ["r²SCAN relaxation in a fixed cell, 7 runs (24 atoms, 72 k-points): from 23 s (3 steps) to 39 s (5 steps) on 16 vCPUs (AMD EPYC), summing to 3.6 min.", "r²SCAN single point with band energies, 3 runs (24 atoms, 40 k-points): from 16 s (bands at 41 k-points) to 18 s (bands at 47 k-points) on 16 vCPUs, summing to 52 s.", "Together these used 71 vCPU-minutes."]}}